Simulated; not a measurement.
{"formula": "CoNi2PtN", "space_group": "P4/mmm", "property": "magnetic moments under pressure", "method": {"name": "r²SCAN, from cells of slightly less and more volume with the shape and atoms relaxed, at 0 K", "program": "dft", "known_error": "In our tests of r²SCAN on three strongly magnetic metals, the net moment's fall with pressure was within 12% of the measured one in two of them, but three times too small in YFe₂, and in 29 crystals whose d ln m/d ln V was 1 or more, another meta-GGA found no magnetic order in half, and typically differed by a factor of two in the rest."}, "notes": ["The values leave out spin–orbit coupling.", "The remaining notes are on the crystal's structure and ground state.", "r²SCAN can give a metal moments that are too large, or that the real one lacks, and can choose the wrong order."], "structure": {"cell": {"a": 3.81, "c": 3.73}, "sites": [["Co", "1a", 0, 0, 0], ["Ni", "2e", 0, 0.5, 0.5], ["Pt", "1c", 0.5, 0.5, 0], ["N", "1b", 0, 0, 0.5]], "relaxed_in": "r²SCAN", "starting_structure": "a calculated one from the Alexandria database"}, "values": {"log_moment_slope_with_log_volume": 0.58, "hydrostatic_bulk_modulus_GPa": 237}, "ground_state": {"method": "r²SCAN", "program": "dft", "energy_above_hull_meV_per_atom": 53, "magnetic_order": "ferromagnetic"}, "notes_on_the_results": {"notes": ["With 2% less and more volume (steps of 0.02 in ln V), and the shape and atoms relaxed, in the same magnetic order, the pressure changes by +4.97 and −4.50 GPa, which is a bulk modulus of 237 GPa. Each 1% of volume changes a by 0.34% and c by 0.32%.", "The integral of the spin density's size, which is 0.72 μB per atom, changes by −1.13% when squeezed and by +1.18% when stretched, so d ln m/d ln V is 0.58. The net moment changes by −0.027 and +0.028 μB per formula unit."]}, "run_times": {"this_property": ["r²SCAN relaxation in a fixed cell, 5 runs (5 atoms, 1,568 k-points, spin-polarised, 1 step): 12 to 19 s each on 16 vCPUs (Intel Xeon), summing to 68 s."]}}